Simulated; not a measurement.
{"step": "SiH3CH3* → CH3* + SiH3*", "covered_by": "Cl*, 14 in the cell, or 10.3 a nm²", "face": "C54-TiSi₂(111)", "about": "Part of a network of reactions for the thermal atomic layer deposition of TiSi2 on itself. The slab was cut from the crystal at rev-vdW-DF2's lattice (a = 4.805, b = 8.267, c = 8.541 Å), and is 6.9 Å thick, with its lowest 42% of atoms held and Si outermost. In rev-vdW-DF2 it had the lowest surface energy of 26 endings of 9 low-index faces that aren't polar, each in its smallest cell, at chemical potentials midway between those of the film's equilibria with its two neighbouring solids. In rev-vdW-DF2's tests of this slab with Cl, CO and an adatom, a finer k-mesh than the energies' moved an energy of adsorption by up to 0.01 eV (1.1%), a wider cell (where the site was the same) by 0.006 eV (0.5%), and more held layers by 0.04 eV (3.5%), where the percentages are of those energies' mean size. The film is taken to be this form of the crystal, though it may grow in another, or be amorphous.", "method": "Plane-wave PAW DFT in our DFT code. rev-vdW-DF2 made the structures and vibrations, from starts that learned potentials proposed, and r²SCAN+rVV10, optB88-vdW and RPBE are single points on those structures. optB88-vdW is close kin to rev-vdW-DF2, so their agreement shows little. RPBE has no dispersion, so it binds large fragments too weakly, to the slab and to each other. A star marks what is adsorbed. Energies are electronic, with no zero-point energy unless they say so. PET-MAD ran with D3 dispersion. The slab is Ti24Si48, with its lowest 30 atoms held, in a cell of 1.36 nm² by 25 Å, with a dipole correction. Its k-mesh is 2×2 shifted for structures and 3×3 for energies, which are extrapolated from a Gaussian smearing of 0.2 eV. Each energy had a search for lower electronic states. rev-vdW-DF2's also tested for a magnet, and the other methods have spin only where it found one. In a bond or a structure the slab's atoms are marked (s) and the layer's (l), and z is from the slab's highest atom under the layer alone. Atoms count as bonded within 1.22 times the sum of their covalent radii plus 0.1 Å, and hollows of different stacking aren't told apart. Wavenumbers are with the slab held still, so by the reduced mass the stretch of a bond to one of its atoms is too low, by up to about half where that atom is much the lighter. The layer is held still too, so the stretch of a heavy atom's bond to one of its light atoms can be several times too low. The layer's copies are spectators, and whatever the equation names is added to them. Every structure has that same count, which stay whole on the slab but are arranged anew, and its energy is taken against the layer alone, as its own search arranged it, which needn't be the lowest way. What is added can squeeze the spectators into the rest of a small cell, which can cost more than on a wide face at this coverage. Only a metal atom that is added, bare or in a complex, may bond to spectators, and not if one of its ligands is their like. Any other bond to one counts as another species, and so as another step. Whether such a layer would form, or last at a process's temperature, isn't tested here. Each reactant and product is at its lowest found, in a cell of its own with the whole layer. But SiH3CH3* was sought by landing the free molecule, so a lower form may lie behind a barrier. A path may pass through such a form, and the values still count from the given one.", "the_layer_alone_in_rev-vdW-DF2": {"copies_by_their_bonds": {"Cl to 1 Si and 1 Ti": 6, "Cl to 1 Si": 6, "Cl to 1 Si and 2 Ti": 2}, "it_rebuilds_the_face": "It moves atoms of the slab by up to about 1.6 Å."}, "search": "The learned potential PET-MAD began 36 scans and 80 guesses with the bonds half made, tried tops in 144 further arrangements of the spectators, and refined the lowest. DFT tried 1 of its lowest paths, and a lower one may exist. Moves between sites, of the spectators too, are taken to be faster than the step.", "known_errors": ["Against 15 barriers of small molecules on Ru, Rh, Ir and NiAl, derived from measurements (three are those of functionals that match molecular beams, one of them RPBE), the mean absolute error was 0.41 eV (46% of the mean size) in rev-vdW-DF2, 0.50 (55%) in r²SCAN+rVV10, 0.35 (39%) in optB88-vdW and 0.16 (18%) in RPBE. On average rev-vdW-DF2 put the 7 from the gas 0.56 eV (77%) too low, the 5 splittings on the surface 0.29 eV (31%) too low and the 3 recombinations 0.28 eV (22%) too high. In rev-vdW-DF2, 29 differences between them of over 0.2 eV (0.87 on average) were 58% off, and 86% had the right sign. So rev-vdW-DF2 missed our pass mark (0.2 eV and 25%, with differences under 50% off and 85% right in sign). RPBE met it. Trends between faces are barely tested. No measured case had a halogen, a precursor or a large ligand, or was on Mo or a silicide.", "That check is of clean faces. Among spectators only two values were checked, water's binding among O on Ru and CO's barrier to burning among O on Rh (with 0.44 of a layer, against the measured 0.5), and the mean absolute error was 0.18 eV (20% of the mean size) in rev-vdW-DF2, 0.33 (37%) in r²SCAN+rVV10, 0.18 (21%) in optB88-vdW and 0.27 (30%) in RPBE. These are too few for a pass.", "A lower arrangement may exist. A fragment that is no step's reactant has seldom had such a start.", "Of 161 random states and tops on covered faces, a search twice as long from another seed found one lower by over 0.1 eV for 29 (18%), by 1.12 eV at most, and only a higher one for 25. It found one for 1 of the 2 that had none.", "In 14 random cases with no spin in the narrower cells, VASP's r²SCAN+rVV10 gave the saddles' heights over their two ends within 0.008 eV of this program's on average (1.0% of their mean size), and 0.04 eV at worst."], "outcome": "The top is a saddle that was converged on DFT's forces, with a negative curvature along its mode. DFT relaxations from its two sides gave the structures before and after it. Those could stop at 0.05 eV/Å, so either may be a shelf and no true minimum.", "top_above_the_free_molecule_eV": {"covered": {"r²SCAN+rVV10": 1.75, "optB88-vdW": 1.7, "RPBE": 3.1, "signs": "agree"}, "clean": {"rev-vdW-DF2": 0.38, "r²SCAN+rVV10": 0.36, "optB88-vdW": 0.47, "RPBE": 1.05}}, "top_above_the_products_eV": {"covered": {"rev-vdW-DF2": 1.06, "r²SCAN+rVV10": 1.15, "optB88-vdW": 1.12, "RPBE": 1.0, "range": "0.15 eV, 14% of their mean size (0.09 eV without RPBE)"}, "clean": {"rev-vdW-DF2": 0.74, "r²SCAN+rVV10": 0.78, "optB88-vdW": 0.76, "RPBE": 0.7}}, "rise_of_the_top_from_the_clean_face_eV": {"r²SCAN+rVV10": 1.39, "optB88-vdW": 1.23, "RPBE": 2.05, "signs": "agree"}, "rates": {"about": "By transition-state theory, at kT/h over the highest in free energy of the top and the two sides, with no tunnelling, diffusion or count of equivalent paths. Where two fragments meet, a constant is per site, and is to be multiplied by both coverages. The adsorbate's atoms vibrate harmonically on a rigid slab, with imaginary modes and those under 50 cm⁻¹ raised to that, which understates the entropy of what is loosely bound. They leave out the layer's own vibrations and the entropy of its arrangements. The reactants apart have no energy here, so no rise to them is counted.", "°C": [200, 300, 400], "backward": {"rev-vdW-DF2_zero_point_change_to_the_top_eV": -0.03, "rev-vdW-DF2_prefactor_over_the_top_at_300_°C_per_s": "2.7e+12", "log10_rate_constant_per_s": {"rev-vdW-DF2": [1.4, 3.3, 4.7], "r²SCAN+rVV10": [0.5, 2.6, 4.1], "optB88-vdW": [0.8, 2.8, 4.3], "RPBE": [2.0, 3.9, 5.1], "range": [1.5, 1.3, 1.0], "range_without_RPBE": [0.9, 0.7, 0.6]}}}, "in_rev-vdW-DF2": {"apart": {"CH3*": "C to 1 Si", "SiH3*": "Si to 1 Si"}, "along_the_path": {"before": {"eV_against_the_top_on_the_structures_mesh": -1.8, "parting_C1–Si5_Å": 1.88, "bonded": "it lies clear of the slab"}, "top": {"eV_against_the_top_on_the_structures_mesh": 0.0, "parting_C1–Si5_Å": 2.42, "bonded": "C to 1 Si"}, "after": {"eV_against_the_top_on_the_structures_mesh": -1.33, "parting_C1–Si5_Å": 3.55, "bonded": "C to 1 Si; Si to 1 Si"}}, "at_the_top": {"bonds_to_the_slab_Å": {"C1–Si(s)": [1.97]}, "own_bonds_Å": {"C1–H2": 1.09, "C1–H3": 1.09, "C1–H4": 1.1, "C1–Si5": 2.42, "Si5–H6": 1.49, "Si5–H7": 1.49, "Si5–H8": 1.48}, "bader_charge_e": -0.13, "bader_charges_e": {"C1": -0.77, "H2": 0.07, "H3": 0.07, "H4": 0.09, "Si5": 2.29, "H6": -0.63, "H7": -0.61, "H8": -0.62}, "work_function_eV": {"the_layer_alone": 5.46, "with_it": 4.91}, "wavenumbers_cm-1": "350i 111 117 220 222 239 287 323 497 543 793 849 875 912 926 951 1294 1363 2138 2177 2218 2896 3048 3084", "to_the_nearest_spectators_Å": ["H3–Cl(l) 2.32", "H7–Cl(l) 2.74", "C1–Cl(l) 3.02"]}}, "notes": ["In rev-vdW-DF2 the reactant's state has a rearranged layer and slab, which by themselves lie 0.79 eV below those against which the top is taken. The path wasn't joined to it, so no energy or rate is taken from that state.", "The two faces' tops are bound in unlike ways, so their difference includes a change of path."], "doubts": ["Some of these results are doubtful; see the notes after them."], "notes_on_the_results": {"doubts": ["CH3*, with the layer, moves an atom of the slab by about 2.03 Å, so it doesn't simply lie on the face as that was cut.", "In rev-vdW-DF2 1 of 5 starts of CH3* didn't stay as they were. The lowest of those moved an atom of the surface by 2.3 Å, 0.05 eV above the given state.", "SiH3*, with the layer, moves an atom of the slab by about 2.11 Å, so it doesn't simply lie on the face as that was cut.", "The top, with the layer, moves an atom of the slab by about 1.95 Å, so it doesn't simply lie on the face as that was cut."]}, "run_times": ["a search for a fragment's layers with the learned potential PET-MAD (96 atoms): 2,036 s on 16 vCPUs (AMD EPYC).", "anneals by molecular dynamics, and relaxations with a learned potential, and not DFT (86 atoms): 77 s on one shared H100.", "relaxations with a learned potential, and not DFT (86 atoms): 2 s on one shared H100.", "rev-vdW-DF2 relaxation of a slab in our DFT code, 5 runs (86 atoms): 74 to 206 s each on 16 vCPUs (AMD EPYC, Intel Xeon).", "rev-vdW-DF2 single point on a slab in our DFT code, with a search for lower electronic states, 4 runs (86 to 94 atoms): 26 to 486 s each on 16 vCPUs (AMD EPYC, Intel Xeon).", "a search for a fragment's poses with the learned potential PET-MAD (80 atoms): 201 s on 16 vCPUs (AMD EPYC).", "a search for a step's saddles with the learned potential PET-MAD, 2 runs (80 to 94 atoms): 1,254 to 4,446 s each on 16 vCPUs (AMD EPYC).", "a search for a fragment's poses among spectators with the learned potential PET-MAD (94 atoms): 916 s on 16 vCPUs (AMD EPYC).", "rev-vdW-DF2 search for a saddle and its ends in our DFT code, with the learned potential PET-MAD choosing the steps (94 atoms): 543 s on 16 vCPUs (AMD EPYC).", "r²SCAN+rVV10 single point on a slab in our DFT code, with a search for lower electronic states, 2 runs (86 to 94 atoms): 128 to 192 s each on 16 vCPUs (AMD EPYC).", "optB88-vdW single point on a slab in our DFT code, with a search for lower electronic states, 2 runs (86 to 94 atoms): 40 to 93 s each on 16 vCPUs (AMD EPYC, Intel Xeon).", "RPBE single point on a slab in our DFT code, with a search for lower electronic states, 2 runs (86 to 94 atoms): 42 to 79 s each on 16 vCPUs (AMD EPYC, Intel Xeon).", "rev-vdW-DF2 force constants of an adsorbate by finite differences in our DFT code, 2 runs (94 atoms): 296 to 787 s each on 16 vCPUs (AMD EPYC, Intel Xeon)."]}